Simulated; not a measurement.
{"material": "amorphous SiO₂/largely crystalline HfO₂ with an oxide layer of Sn, at 3.6×10¹⁴ cations/cm²", "family": "thinner and thicker dipole layers between amorphous silica and largely crystalline hafnia", "design": {"dopant": "Sn", "codopant": null, "share": 50, "cations": 4}, "added_cations_1e14_per_cm2": {"Sn": 3.63}, "method": "Learned potentials made this structure. NEP89 quenched the two films, and PET-MAD relaxed them, and then, with every mass set to 25 u, melted the middle of the stack at 5000 K, held it at 3200 K for 4.5 ps, cooled it to 1400 K in 9 ps and then to 100 K, and relaxed it. r²SCAN at 500 eV (PAW, Γ point, dipole correction) then relaxed it for up to 12 steps, towards 0.12 eV/Å. Atoms tagged 0 stayed where the potentials put them, and those tagged 2 moved as one body. The undoped stacks' and crystalline oxides' values were calculated beforehand in the DFT code, with the same PAW files. A threshold shift is the vacuum step of a blank, which is the same stack with a layer of HfO₂, less this stack's. The blank's layer has as many cations as this one. What HSE06 adds to the blank is taken from a blank with eight. No cell was tested for whether bonds still join the silica to the hafnia.", "check_against_measurements": "At this dose the method failed its check. With La, Al and Y, mean shifts from the blank were 0.165 V off, where predicting no shift gives 0.166, though the three came out in the measured order. From the stack with no layer, which wasn't the check's zero, they were 0.05 V off. The measured values were interpolated or scaled from other doses, and the other elements and quantities are unchecked at this one. No measured shift was compared for Sn.", "limits": "There is no silicon channel, gate metal or fixed charge, and the layer was put at the interface by hand. The potentials have no explicit long-range electrostatics. PET-MAD's energies favour large dipoles more than r²SCAN's do, so it probably exaggerates differences between layers. The slab's free faces can set its gap. The melt's height is fixed by an assumed volume for each oxide, which the added thickness mostly repeats.", "note": "This is one small glass. Its step scatters from glass to glass by 0.6 to 1.2 V, depending on the layer, so only the mean of many is a prediction. A state's shares are as the DFT code divides it among the atoms, and another division would give other shares.", "zero_of_the_shifts": "The blank only adds HfO₂ to HfO₂, which should shift nothing, yet its vacuum step lies 0.21 ± 0.05 V from that of the stack with no layer, for an unknown cause. So the zero of these shifts is unsure by about that much, and those from the blank were mostly more negative than the measured ones. This layer's mean shift is negative from the blank and positive from the stack with no layer, so the calculation doesn't show which way it moves a threshold.", "threshold_shift_of_all_cells_V": {"mean": -0.082, "standard_error": 0.066, "cells": 118, "mean_from_the_stack_with_no_layer": 0.111}, "r2SCAN": {"vacuum_step_hafnia_less_silica_eV": -1.486, "slab_gap_eV": 2.706, "highest_filled_state_shares": {"O": 0.93, "Si": 0.0, "Hf": 0.07, "Sn": 0.0}, "lowest_empty_state_shares": {"O": 0.58, "Si": 0.01, "Hf": 0.08, "Sn": 0.32}, "threshold_shift_V": 0.679, "largest_force_left_eV_per_angstrom": 0.393, "dopants": {"Sn": {"effective_coordination_number": 4.33, "oxygen_bond_angstrom": 2.001, "share_of_its_oxygens_on_Si": 0.2, "share_of_its_oxygens_on_Hf": 0.73}}, "Si_O_Si_bridges": 45, "oxygens_on_one_Si": 6, "O_O_bonds": 0}, "HSE06_on_that_structure": {"vacuum_step_hafnia_less_silica_eV": -1.556, "slab_gap_eV": 3.722}, "structure_from_the_learned_potentials": {"cell_angstrom": [10.5, 10.5, 28.0], "elements": "O Si Si O O Si Si O O Si O O Si O O O O O Si O O O O O O O O O Si O O Si O O O Si Si O O O Si O O O Si O O Si O O Si Si Si O Si O O O O Si O O Si Si Si O Si Si O O O O Hf Hf O Hf Hf O O O Hf Hf O O O O O O O O O O Hf O O O Hf Hf Hf O O O O O O Hf O Hf O O O O O O O O O Hf Hf Hf O O O Hf O O O Hf O O Hf Hf Hf O O Hf O O Hf O O Hf O Hf O O Sn Sn O Sn O Sn O O O O", "tags": "100010111110100100110000101010101110111100001000010111000110101000100110121112112212122212122221121221112221121211222221211111121211212222111122111111111111", "positions_angstrom": [[10.312, 0.243, 9.877], [2.773, 7.508, 6.168], [5.548, 6.995, 6.973], [3.584, 1.217, 7.914], [2.781, 1.403, 10.724], [3.217, 6.475, 8.679], [10.374, 4.362, 10.462], [4.654, 9.597, 16.693], [4.624, 10.265, 9.899], [4.964, 9.909, 11.456], [7.608, 2.556, 9.393], [2.497, 7.604, 7.768], [3.193, 1.418, 12.34], [8.548, 8.969, 6.011], [0.393, 4.509, 6.747], [4.498, 3.994, 16.994], [6.854, 7.806, 7.485], [10.115, 5.268, 9.11], [3.934, 1.199, 9.522], [3.919, 8.758, 11.898], [9.142, 8.653, 8.581], [6.147, 5.694, 6.211], [2.276, 0.732, 5.781], [8.913, 0.657, 7.548], [1.375, 4.661, 11.048], [10.33, 0.14, 5.403], [1.446, 9.345, 16.75], [8.212, 4.478, 7.454], [0.722, 0.252, 13.394], [4.796, 1.503, 5.631], [10.201, 2.759, 10.224], [2.027, 4.667, 6.701], [0.521, 6.886, 11.928], [8.881, 8.634, 11.273], [4.972, 2.366, 9.934], [0.05, 9.358, 9.001], [6.154, 3.362, 9.527], [4.679, 0.728, 12.369], [6.494, 9.492, 11.747], [2.362, 0.346, 13.32], [6.69, 4.342, 6.912], [7.545, 0.778, 5.287], [4.416, 7.71, 6.016], [2.776, 3.269, 6.291], [7.897, 9.931, 11.083], [5.593, 3.934, 8.054], [2.401, 5.958, 5.733], [9.656, 5.201, 7.563], [9.346, 6.672, 6.952], [0.386, 1.466, 12.364], [8.824, 0.057, 6.016], [1.91, 6.137, 11.46], [10.467, 8.334, 11.525], [0.779, 8.471, 10.105], [1.202, 10.078, 6.108], [2.55, 5.073, 8.189], [4.798, 6.534, 8.333], [9.295, 4.828, 11.519], [2.835, 6.654, 10.221], [6.364, 1.635, 6.044], [6.381, 4.457, 10.706], [6.475, 1.238, 7.626], [10.004, 1.361, 11.014], [3.366, 1.736, 6.398], [7.773, 1.135, 8.61], [0.888, 9.844, 7.699], [3.648, 7.806, 13.168], [8.456, 7.984, 7.276], [6.737, 3.186, 5.799], [2.904, 6.418, 12.718], [7.508, 10.38, 9.579], [1.851, 8.677, 5.515], [4.654, 2.99, 18.692], [4.627, 2.024, 22.287], [3.073, 1.808, 18.598], [8.449, 2.628, 18.676], [1.365, 8.362, 18.561], [2.876, 0.875, 22.711], [0.205, 0.312, 14.901], [8.549, 6.411, 17.389], [2.874, 9.941, 21.184], [6.38, 9.94, 21.182], [1.325, 3.92, 17.121], [4.627, 3.277, 20.705], [3.212, 2.779, 13.176], [6.379, 8.567, 22.652], [9.877, 8.566, 22.663], [8.138, 8.529, 20.7], [8.972, 8.464, 15.434], [2.875, 6.128, 22.712], [2.991, 1.426, 15.791], [4.627, 0.552, 20.896], [9.874, 4.686, 21.188], [8.126, 5.804, 20.892], [6.378, 0.875, 22.71], [3.059, 7.086, 18.673], [6.676, 5.926, 17.827], [4.626, 7.274, 22.284], [3.79, 3.061, 15.073], [1.119, 8.528, 20.7], [8.129, 3.279, 20.703], [5.722, 1.914, 15.754], [7.578, 6.378, 13.212], [6.856, 5.524, 15.703], [1.126, 0.555, 20.895], [2.873, 4.688, 21.19], [4.625, 5.802, 20.897], [2.844, 5.504, 17.405], [6.223, 7.331, 18.98], [6.378, 3.316, 22.658], [6.36, 4.436, 19.075], [8.129, 0.555, 20.892], [3.1, 5.074, 15.306], [0.982, 6.532, 17.477], [1.126, 3.277, 20.708], [2.872, 8.567, 22.652], [6.377, 6.126, 22.711], [8.129, 2.022, 22.286], [6.377, 4.688, 21.187], [4.919, 5.91, 15.02], [4.628, 8.527, 20.7], [6.048, 9.934, 18.933], [2.935, 4.374, 19.098], [9.82, 9.853, 16.528], [5.077, 7.352, 13.763], [10.064, 9.255, 18.471], [10.144, 1.642, 18.464], [8.128, 7.274, 22.283], [7.971, 3.219, 13.58], [9.872, 3.314, 22.662], [1.338, 2.712, 18.702], [6.239, 0.403, 17.207], [1.123, 7.275, 22.284], [2.896, 9.584, 19.099], [9.874, 6.123, 22.712], [9.877, 9.936, 21.186], [9.876, 0.871, 22.713], [1.124, 5.803, 20.896], [4.631, 8.43, 18.56], [9.796, 4.223, 19.012], [6.431, 1.964, 18.47], [10.084, 5.141, 17.117], [2.876, 3.317, 22.663], [1.126, 2.021, 22.29], [0.358, 9.342, 12.706], [8.295, 3.543, 16.889], [7.562, 4.646, 12.284], [7.06, 3.35, 15.288], [8.581, 0.808, 11.651], [2.94, 10.0, 15.628], [2.843, 8.447, 14.422], [8.488, 6.654, 14.938], [4.783, 6.649, 16.904], [9.861, 5.308, 15.159], [5.404, 4.083, 14.243], [8.138, 0.43, 16.825]]}, "structure_after_r2SCAN": {"cell_angstrom": [10.5, 10.5, 28.0], "elements": "O Si Si O O Si Si O O Si O O Si O O O O O Si O O O O O O O O O Si O O Si O O O Si Si O O O Si O O O Si O O Si O O Si Si Si O Si O O O O Si O O Si Si Si O Si Si O O O O Hf Hf O Hf Hf O O O Hf Hf O O O O O O O O O O Hf O O O Hf Hf Hf O O O O O O Hf O Hf O O O O O O O O O Hf Hf Hf O O O Hf O O O Hf O O Hf Hf Hf O O Hf O O Hf O O Hf O Hf O O Sn Sn O Sn O Sn O O O O", "tags": "100010111110100100110000101010101110111100001000010111000110101000100110121112112212122212122221121221112221121211222221211111121211212222111122111111111111", "positions_angstrom": [[10.302, 0.251, 9.902], [2.773, 7.508, 6.168], [5.548, 6.995, 6.973], [3.584, 1.217, 7.914], [2.821, 1.29, 10.651], [3.217, 6.475, 8.679], [10.263, 4.388, 10.5], [5.106, 9.109, 16.407], [4.631, 10.128, 9.806], [4.998, 9.695, 11.341], [7.618, 2.558, 9.378], [2.497, 7.604, 7.768], [3.293, 1.258, 12.23], [8.548, 8.969, 6.011], [0.393, 4.509, 6.747], [4.973, 3.452, 16.711], [6.854, 7.806, 7.485], [10.115, 5.268, 9.11], [3.984, 1.099, 9.48], [4.006, 8.511, 11.795], [9.142, 8.653, 8.581], [6.147, 5.694, 6.211], [2.276, 0.732, 5.781], [8.913, 0.657, 7.548], [1.283, 4.596, 11.071], [10.33, 0.14, 5.403], [1.899, 8.966, 16.656], [8.212, 4.478, 7.454], [0.851, 0.132, 13.399], [4.796, 1.503, 5.631], [10.035, 2.772, 10.43], [2.027, 4.667, 6.701], [0.59, 6.862, 11.95], [8.922, 8.541, 11.234], [5.028, 2.251, 9.914], [0.05, 9.358, 9.001], [6.143, 3.324, 9.516], [4.761, 0.519, 12.265], [6.524, 9.273, 11.632], [2.451, 0.208, 13.16], [6.69, 4.342, 6.912], [7.545, 0.778, 5.287], [4.416, 7.71, 6.016], [2.776, 3.269, 6.291], [7.92, 9.821, 11.046], [5.593, 3.934, 8.054], [2.401, 5.958, 5.733], [9.656, 5.201, 7.563], [9.346, 6.672, 6.952], [0.378, 1.369, 12.452], [8.824, 0.057, 6.016], [1.915, 6.034, 11.449], [10.509, 8.285, 11.509], [0.805, 8.469, 10.091], [1.202, 10.078, 6.108], [2.55, 5.073, 8.189], [4.798, 6.534, 8.333], [9.142, 5.079, 11.406], [2.805, 6.594, 10.212], [6.364, 1.635, 6.044], [6.337, 4.376, 10.736], [6.475, 1.238, 7.626], [9.966, 1.304, 11.118], [3.366, 1.736, 6.398], [7.773, 1.135, 8.61], [0.888, 9.844, 7.699], [3.775, 7.544, 13.074], [8.456, 7.984, 7.276], [6.737, 3.186, 5.799], [2.968, 6.189, 12.666], [7.52, 10.381, 9.579], [1.851, 8.677, 5.515], [5.12, 2.393, 18.379], [5.198, 1.261, 21.983], [3.576, 1.166, 18.242], [8.984, 1.849, 18.286], [1.911, 7.708, 18.306], [3.446, 0.113, 22.407], [0.522, 0.118, 14.967], [9.156, 5.841, 17.2], [3.444, 9.178, 20.88], [6.95, 9.177, 20.878], [1.893, 3.348, 16.736], [5.197, 2.514, 20.401], [3.458, 2.635, 13.025], [6.949, 7.804, 22.348], [10.447, 7.803, 22.359], [8.708, 7.766, 20.397], [9.314, 8.159, 15.552], [3.445, 5.365, 22.408], [3.664, 1.058, 15.463], [5.197, -0.211, 20.592], [10.445, 3.923, 20.884], [8.697, 5.042, 20.588], [6.948, 0.112, 22.406], [3.642, 6.44, 18.262], [7.28, 5.341, 17.694], [5.197, 6.512, 21.98], [4.478, 2.691, 14.725], [1.689, 7.766, 20.397], [8.699, 2.516, 20.4], [6.373, 1.474, 15.389], [7.593, 6.076, 13.52], [7.434, 4.798, 15.643], [1.696, -0.207, 20.591], [3.444, 3.925, 20.886], [5.196, 5.039, 20.594], [3.361, 4.888, 17.044], [6.773, 6.682, 18.88], [6.948, 2.554, 22.354], [6.913, 3.751, 18.771], [8.699, -0.208, 20.588], [3.854, 4.745, 15.014], [1.488, 5.925, 17.205], [1.696, 2.514, 20.404], [3.443, 7.805, 22.348], [6.947, 5.364, 22.407], [8.699, 1.259, 21.982], [6.947, 3.926, 20.883], [5.672, 5.628, 14.724], [5.198, 7.764, 20.397], [6.652, 9.269, 18.557], [3.438, 3.73, 18.782], [10.356, 9.559, 16.622], [5.212, 7.154, 13.665], [10.629, 8.702, 18.478], [10.791, 0.906, 17.994], [8.698, 6.512, 21.979], [8.576, 3.013, 13.275], [10.443, 2.552, 22.358], [1.863, 2.116, 18.356], [6.716, -0.151, 16.918], [1.694, 6.513, 21.981], [3.487, 8.878, 18.812], [10.444, 5.36, 22.409], [10.447, 9.174, 20.882], [10.447, 0.108, 22.409], [1.694, 5.04, 20.593], [5.23, 7.775, 18.25], [10.429, 3.436, 18.676], [6.849, 1.354, 18.182], [10.636, 4.48, 16.792], [3.447, 2.554, 22.359], [1.696, 1.259, 21.986], [0.342, 9.27, 12.721], [9.025, 2.892, 16.573], [7.557, 4.428, 12.293], [7.743, 2.862, 15.005], [8.56, 0.668, 11.717], [3.368, 9.663, 15.529], [2.952, 8.278, 14.252], [8.974, 6.316, 15.006], [5.617, 6.264, 16.632], [10.34, 4.956, 14.884], [6.047, 3.746, 13.784], [8.664, 0.146, 16.899]]}, "run_times": ["melt and quench of 2 cells with the learned potential PET-MAD, 64 runs (156 atoms): 2,024 to 5,084 s each on 4 vCPUs (AMD EPYC, Intel Xeon).", "r²SCAN relaxation, 128 runs (156 atoms): 91 to 918 s each on 16 vCPUs (AMD EPYC, Intel Xeon).", "HSE06 single point, 4 runs (156 atoms): 401 to 711 s each on 16 vCPUs (AMD EPYC, Intel Xeon)."]}